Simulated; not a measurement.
{"formula": "KNa2LiRh2O6", "space_group": "C2/m", "property": "effective masses", "method": {"name": "r²SCAN without spin–orbit coupling or phonons, as the bare bands' conductivity masses, averaged over each edge's carriers at 300 K", "program": "The DFT code and BoltzTraP2 26.3.1"}, "notes": ["A carrier's mass is the harmonic mean over directions.", "The distance to the next band is the least at one k-point, among the states within 0.1 eV of the edge.", "The moments are held in their order, which a real crystal may have lost at 300 K. Another order, even of nearly the same energy, can halve or double a heavy mass.", "The remaining notes are on the crystal's structure and ground state.", "r²SCAN can choose the wrong magnetic order, or give one to a crystal that really has none."], "caution": "Some of these results are doubtful; see the notes after them.", "structure": {"cell": {"a": 5.361, "b": 9.312, "c": 5.713, "beta": 108.44}, "sites": [["K", "2a", 0, 0, 0], ["Na", "4g", 0, 0.3419, 0], ["Li", "2d", 0, 0.5, 0.5], ["Rh", "4h", 0, 0.17, 0.5], ["O", "4i", 0.2312, 0, 0.6777], ["O", "8j", 0.2416, 0.3127, 0.6994]], "relaxed_in": "r²SCAN", "starting_structure": "a calculated one from the Open Quantum Materials Database"}, "values": {"electron_mass_mₑ": 5.4, "electron_masses_by_direction_mₑ": {"at 2° from the normal to the bc plane": 3.8, "at 2° from c": 5.3, "along b": 8.9}, "electron_density_of_states_mass_mₑ": 4.7, "effective_density_of_conduction_states_at_300_K_per_cm3": 2.5e+20, "distance_to_the_next_conduction_band_of_its_spin_eV": 0.0, "hole_mass_mₑ": 2.9, "hole_masses_by_direction_mₑ": {"at 7° from a": 2.0, "along b": 2.7, "at 7° from the normal to the ab plane": 5.7}, "hole_density_of_states_mass_mₑ": 2.7, "effective_density_of_valence_states_at_300_K_per_cm3": 1.1e+20, "distance_to_the_next_valence_band_of_its_spin_eV": 0.25}, "ground_state": {"method": "r²SCAN", "program": "dft", "energy_above_hull_meV_per_atom": 32, "magnetic_order": "antiferromagnetic"}, "notes_on_the_results": {"notes": ["The gap of these bands, 0.11 eV, is well under HSE06's, 1.53, but HSE06 can overstate the gaps of such compounds, so either may be the nearer.", "The real crystal may be a metal, without these band edges.", "The magnetic cell is twice as large as the crystal's primitive cell. That folds the bands, so the next band can be the same one, brought from another wavevector.", "The remaining notes are on the crystal's structure and ground state.", "Without a U, the gap in r²SCAN of a compound with moments on an open d shell can be several times too narrow.", "The ground state leaves out spin–orbit coupling, which is strong on Rh, and can change or remove the moments, and with them the order and any gap."], "on_the_method": {"known_error": "We have no test on magnets or on bands as narrow as its electrons', whose masses depend strongly on the functional, and whose real carriers often hop as small polarons."}}, "run_times": {"this_property": ["r²SCAN single point with band energies, 4 runs (24 atoms, 144 k-points, spin-polarised): from 17 s (bands at 66 k-points) to 2.0 min (bands at 320 k-points) on 16 vCPUs (Intel Xeon), summing to 4.1 min.", "BoltzTraP2, band interpolation and Boltzmann transport (24 atoms, 10 bands, 267 irreducible k-points): 3 s on 4 vCPUs (AMD EPYC).", "Together these used 66 vCPU-minutes."]}}